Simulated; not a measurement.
{"formula": "Mn2(PO4)F", "space_group": "C2/c", "property": "relaxed structure and formation energy", "method": {"name": "r²SCAN+U (U = 1.7 eV on Mn)", "program": "dft", "known_error": "On oxides and halides with a U in our tests, it missed measured formation enthalpies by 0.03 eV per atom and volumes by 1% on average. Its competing phases and elements may have used any of our builds. Put on one zero, their energies agreed within 0.13 meV per atom in nine of ten, but about one magnetic run in fifty ended in another state."}, "notes": ["A learned potential took the relaxation's first steps, and DFT finished it. No distortion of lower symmetry was looked for, except any that an order of spins or orbitals brings, so the crystal may be unstable against one.", "The hull is built from a list of measured and predicted phases of these elements, in the same method. Most of those were relaxed by a learned potential and then loosely by DFT, which in a few left the potential's cell as it was.", "The energies of the metals with a U, and of O₂, F₂ and Cl₂, each have a shift that is fitted to measured formation enthalpies.", "In our tests on fluorides of Cr and Co, the method favoured the metal's higher valence by about 0.2 eV per metal atom, which bears on the energy above the hull.", "A label such as Mn1 counts that element's sites, in the structure's order.", "The formation energy is relative to Mn's fitted energy, black P (measured enthalpies usually start from red P or else from white P, which lies higher), O₂'s fitted energy and F₂'s fitted energy.", "Our list of phases has no other structure of this formula, so none was compared.", "In our tests on oxides of divalent Mn or Ni, the gap in r²SCAN with a U was mostly too narrow, by up to 1.8 eV.", "r²SCAN+U can choose the wrong magnetic order, or give one to a crystal that really has none."], "structure": {"cell": {"a": 13.455, "b": 6.519, "c": 10.133, "beta": 120.19}, "sites": [["Mn", "8f", 0.0554, 0.2345, 0.4951], ["Mn", "8f", 0.1555, 0.3964, 0.8507], ["P", "8f", 0.1757, 0.0935, 0.3064], ["O", "8f", 0.0839, 0.0356, 0.1422], ["O", "8f", 0.1325, 0.2814, 0.3559], ["O", "8f", 0.1936, 0.0829, 0.9174], ["O", "8f", 0.2105, 0.3554, 0.6879], ["F", "8f", 0.0137, 0.4059, 0.8916]], "relaxed_in": "r²SCAN+U (U = 1.7 eV on Mn)", "before_relaxation": {"source": "a measured one from the Crystallography Open Database", "space_group": "C2/c", "cell": {"a": 13.41, "b": 6.51, "c": 10.094, "beta": 119.99}, "sites": [["Mn", "8f", 0.0558, 0.2334, 0.4952], ["Mn", "8f", 0.1558, 0.3957, 0.8514], ["P", "8f", 0.1757, 0.0942, 0.306], ["O", "8f", 0.0843, 0.0367, 0.1418], ["O", "8f", 0.1323, 0.2826, 0.3549], ["O", "8f", 0.1931, 0.0816, 0.9172], ["O", "8f", 0.2101, 0.3559, 0.688], ["F", "8f", 0.014, 0.403, 0.8918]]}}, "values": {"formation_energy_eV_per_atom": -2.569, "energy_above_hull_meV_per_atom": 0, "band_gap_eV": 3.56, "gap_is_direct": false, "least_direct_gap_eV": 3.68, "density_g_per_cm3": 3.87, "volume_Å3_per_atom": 12.0, "magnetic_order": "ferrimagnetic", "kind_of_order_is_decided_in_this_method": true, "net_moment_μB_per_formula_unit": 0.0, "dimensions_of_bonding": 3, "is_polar": false, "nearest_neighbours_Å": {"P–O": 1.54, "Mn–F": 2.12, "Mn–O": 2.12}, "neighbours": {"Mn1": "2 F at 2.12 and 2.51 Å and 4 O at 2.12 to 2.21 Å", "Mn2": "4 O (2 at 2.13, 1 at 2.14 and 1 at 2.21 Å) and 2 F at 2.15 and 2.37 Å", "P": "4 O at 1.54 Å", "O1, O2, O3 and O4": "1 P at 1.54 Å and 2 Mn at 2.12 to 2.21 Å", "F": "4 Mn at 2.12 to 2.51 Å"}, "shortest_distances_of_other_pairs_Å": {"Mn–Mn": 3.32}, "lowest_mixture_of_other_formulas": [{"formula": "Mn3(PO4)2", "space_group": "P2_1/c", "share_of_atoms": 0.812, "formation_energy_eV_per_atom": -2.431, "structure_is_from": "the Materials Project"}, {"formula": "MnF2", "space_group": "P4_2/mnm", "share_of_atoms": 0.188, "formation_energy_eV_per_atom": -2.953, "structure_is_from": "the Materials Project"}], "energy_above_that_mixture_meV_per_atom": -40}, "measured": ["Measured at an unlisted temperature: a = 13.410 Å, b = 6.510 Å, c = 10.094 Å and β = 119.99° (Rea and Kostiner, Acta Crystallographica B, 1972; COD 9007553). The relaxed volume is 0.7% larger. In the measured cell, the relaxed fractional coordinates put every atom within 0.02 Å of its measured place.", "Measured: volume 11.92 Å³/atom (diffraction).", "Measured: volume 11.56 Å³/atom (diffraction)."], "notes_on_the_results": {"notes": ["Through its 4 O and 2 F, each Mn shares edges with 4 Mn, and corners with 2 Mn (Mn–F–Mn 111 to 140°) and 4 P. Through its 4 O, P shares corners with 8 Mn.", "The relaxed crystal is itself among the listed phases, one from the Materials Project, and the Materials Project or the COD lists a sample in its space group.", "Its opposed Mn moments are equal, as in an antiferromagnet, and it counts as ferrimagnetic only because no symmetry relates their sites.", "Occupations of the d shells' natural orbitals, out of 1 for each spin, with U = 1.7 eV on Mn: Mn1, majority 1.00 × 3, 0.99 × 2 and minority 0.08, 0.05, 0.03, 0.02 × 2; Mn2, majority 1.00 × 3, 0.99 × 2 and minority 0.08, 0.06, 0.03, 0.02 × 2.", "The band gap runs from the top of the valence bands at a point near k = (0, 0.55, 0) in the spin of the negative moments to the bottom of the conduction bands at Γ in the other. The least direct gap within one spin lies at Γ. Here k is in the reciprocal axes of the conventional cell."]}, "run_times": {"relaxation_and_ground_state": ["The learned potential PET-OMat, first guess at the structure, which DFT may not use (32 atoms): 12 s on 4 vCPUs (AMD EPYC).", "r²SCAN+U single point, 57 runs (spin-polarised): from 6 s (32 atoms, 30 k-points, light settings) to 60 s (64 atoms, 54 k-points) on 16 vCPUs, summing to 17 min.", "r²SCAN+U relaxation (32 atoms, 30 k-points, spin-polarised, 5 steps): 22 s on 16 vCPUs (AMD EPYC).", "r²SCAN+U single point with band energies, 2 runs (32 atoms, 108 k-points, spin-polarised): 28 s (bands at 22 k-points) and 39 s (bands at 65 k-points) on 16 vCPUs (AMD EPYC).", "Together these used 4.9 vCPU-hours."]}}